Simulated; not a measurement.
{"reaction": "Ti(iPr)(NMe2)3 → TiH(NMe2)3 + propene", "what": "β-Hydride elimination from iPr in tris(dimethylamido)(isopropyl)titanium, in the gas", "ligands": {"iPr": "isopropyl", "NMe2": "dimethylamido"}, "about": "Each species is calculated as one uncharged molecule in vacuum, in its lowest form found, whatever its form in a real solid, liquid or vapour. Molecules are chosen to fill series, and some have never been made.", "series": ["β-Hydride elimination from iPr in M(iPr)(NMe2)3, in the gas", "β-Hydride elimination from X in Ti(NMe2)3X, in the gas", "β-Hydride elimination from iPr in Ti(iPr)Z3, in the gas"], "method": {"program": "The DFT code, in Gaussian basis sets, with all electrons and scalar relativity (X2C).", "structures": "Shapes, conformers and spins were searched with the learned potential OrbMol-v2. The lowest few of each spin were then relaxed in PBE0-D3(BJ), which also gave the harmonic vibrations. That used x2c-TZVPPall on C and H, and the energies' basis on other atoms.", "energies": "Single points on those structures, each with a search for lower electronic states, in x2c-TZVPPall (quadruple zeta from K on) with added diffuse functions, and with no counterpoise correction. Open shells are unrestricted, and so is a singlet where that lowers it. Each species has the spin that is lowest in ωB97M-V, which is the main method. ωB97M(2) is a double hybrid.", "CCSD(T)": "On restricted Hartree–Fock orbitals, in x2c-TZVPPall, plus MP2's change on going to x2c-QZVPPall with added diffuse functions. Hf to Hg instead have cc-pwCVTZ-PP and cc-pwCVQZ-PP, with core potentials. The valence is correlated, with any shells just under it, and the rest is frozen. It isn't extrapolated to a complete basis.", "thermal_terms": "An ideal gas at 1 bar, of rigid rotors with PBE0-D3(BJ)'s unscaled harmonic vibrations. The entropy of modes under about 100 cm⁻¹ is damped by Grimme's formula. Only one conformer counts, so entropies and free energies of floppy molecules are rough. All the methods share these terms, and the spin–orbit shift.", "charges_and_bond_orders": "Intrinsic charges and spin populations come from the DFT code's own form of intrinsic atomic orbitals, and bond orders are Wiberg–Mayer indices in similar orbitals.", "spin_orbit_coupling": "Only degenerate radicals' first-order lowering is counted, from their PBE0 orbitals, or for a free atom from the DFT code's built-in PBE atom."}, "check_against_measurements": "This kind of step is unchecked, as the check had no such case. On 16 measured enthalpies of reductive elimination (of H2, CH4, SiH4 or a halogen, mostly from groups 13 and 14), ωB97M-V is off by a mean of 11 kJ/mol (3.7%), and passes the marks that were set beforehand.", "check_of_the_search": "Of 139 random reactions that were searched again, with 2.5 times the effort and other random starts, 0 of 263 species and 2 of 32 saddles came out over 4 kJ/mol lower. The largest fall in a barrier was 41 kJ/mol (13%). The reaction enthalpies moved by a mean of 0.1 kJ/mol (0.04%). That leaves out 1 whose repeat hadn't ended.", "products_less_reactants": {"enthalpy_at_298_K_kJ_per_mol": {"ωB97M-V": 99.6, "PBE0-D3(BJ)": 113.8, "r²SCAN-D4": 106.4, "ωB97M(2)": 102.1, "CCSD(T)": 103.3}, "agreement": "The 5 values agree on its sign. They span 14 kJ/mol, or 14% of ωB97M-V's.", "its_parts_kJ_per_mol": {"ωB97M-V electronic energy": 115.7, "spin–orbit shift": 0.0, "PBE0-D3(BJ) zero-point energy": -16.7, "heating to 298 K": 0.6}, "PBE0-D3(BJ)_entropy_at_298_K_J_per_mol_K": 168, "ωB97M-V_Gibbs_energy_at_1_bar_kJ_per_mol": {"298 K": 49, "500 K": 14, "700 K": -21}, "D3(BJ)_dispersion's_part_of_PBE0's_value_kJ_per_mol": 23.1}, "barrier": {"path": "One step, in the reactant's spin, in which a hydrogen moves from the ligand's β carbon to the centre, through a four-membered ring. No other mechanism was searched, and one may be faster.", "search": "It's the lowest found in 40 tries with the learned potential OrbMol-v2, refined in PBE0-D3(BJ). It was followed downhill to both sides in PBE0-D3(BJ) too.", "check_against_measurements": "This reaction counts as unchecked, as the check had too few cases like it. A check on 9 measured activation energies (of β-hydride elimination from alkyls of B, Al and Ga, and of the decay of SiH4, Si2H6 and GeH4) missed its marks, as only 5 gave a saddle in PBE0. With ωB97M-V added for such saddles, 9 of the same cases give one, and ωB97M-V is off by a mean of 10 kJ/mol (6.3%), and most on Si2H6, whose saddle lies under its products. Its changes between like molecules are 83% off, and too few are clear for a verdict.", "from_the_separate_reactants_to_the_saddle_without_tunnelling": {"enthalpy_at_298_K_kJ_per_mol": {"ωB97M-V": 146.6, "PBE0-D3(BJ)": 147.2, "r²SCAN-D4": 139.9, "ωB97M(2)": 145.6, "CCSD(T)": 144.9}, "agreement": "The 5 values agree on its sign. They span 7 kJ/mol, or 5% of ωB97M-V's.", "its_parts_kJ_per_mol": {"ωB97M-V electronic energy": 159.9, "spin–orbit shift": 0.0, "PBE0-D3(BJ) zero-point energy": -11.5, "heating to 298 K": -1.8}, "PBE0-D3(BJ)_entropy_at_298_K_J_per_mol_K": -14, "ωB97M-V_Gibbs_energy_at_1_bar_kJ_per_mol": {"298 K": 151, "500 K": 153, "700 K": 156}, "D3(BJ)_dispersion's_part_of_PBE0's_value_kJ_per_mol": -2.5}, "saddle_in_PBE0-D3(BJ)": {"imaginary_wavenumber_cm⁻¹": 167, "breaking": [{"bond": "C–H", "length_Å": 1.907, "order": 0.19}, {"bond": "Ti–C", "length_Å": 2.525, "order": 0.26}], "forming": [{"bond": "Ti–H", "length_Å": 1.731, "order": 0.61}], "moving_hydrogen's_intrinsic_charge_e": -0.24, "centre's_intrinsic_charge_e": 1.23, "atoms_Å": "Ti 0.000 0.000 0.000; C -2.036 -1.128 1.020; C -1.441 -0.439 2.026; C -0.743 -1.077 3.183; H -2.733 -0.643 0.349; H -2.056 -2.210 1.015; H -0.918 -1.379 -0.504; H -1.641 0.626 2.100; H 0.166 -0.542 3.457; H -0.477 -2.113 2.965; H -1.399 -1.083 4.060; C 1.820 0.464 -2.097; N 0.692 -0.371 -1.749; C 0.418 -1.311 -2.797; H 2.739 -0.126 -2.238; H 2.021 1.208 -1.323; H 1.638 1.011 -3.035; H -0.426 -1.944 -2.531; H 1.285 -1.959 -3.002; H 0.181 -0.801 -3.745; C 2.437 0.923 1.653; N 1.535 -0.055 1.129; C 1.984 -1.412 1.275; H 2.071 1.932 1.452; H 3.438 0.836 1.205; H 2.564 0.826 2.742; H 2.979 -1.563 0.832; H 1.298 -2.100 0.758; H 2.028 -1.735 2.325; C -1.202 2.299 -1.517; N -0.707 1.752 -0.282; C -0.721 2.722 0.783; H -1.131 1.556 -2.311; H -0.629 3.187 -1.822; H -2.254 2.610 -1.431; H -1.740 3.058 1.026; H -0.280 2.316 1.698; H -0.142 3.619 0.517"}}, "rates": {"method": "Transition-state theory for this one path, with no tunnelling or recrossing. It's capped where the step or its reverse would outrun the collisions of hard spheres 5 Å across. It's the forward rate alone, in the high-pressure limit, so a small molecule at a reactor's pressure can be far slower, and a surface far faster. The rates aren't checked against measurements, and an error of 10 kJ/mol changes one 8-fold at 300 °C. The methods share their entropies, whose error can be tenfold too, and isn't in the spread.", "200 °C": {"log10_of_the_rate_per_s": {"ωB97M-V": -3.9, "PBE0-D3(BJ)": -4.0, "r²SCAN-D4": -3.2, "ωB97M(2)": -3.8, "CCSD(T)": -3.7}, "spread_across_methods_in_powers_of_ten": 0.8, "in_ωB97M-V": {"set_by": "the saddle", "ΔH_kJ_per_mol": 146, "log10_of_the_prefactor_of_exp(−ΔH/RT)_per_s": 12.2}}, "300 °C": {"log10_of_the_rate_per_s": {"ωB97M-V": -1.0, "PBE0-D3(BJ)": -1.0, "r²SCAN-D4": -0.4, "ωB97M(2)": -0.9, "CCSD(T)": -0.8}, "spread_across_methods_in_powers_of_ten": 0.7, "in_ωB97M-V": {"set_by": "the saddle", "ΔH_kJ_per_mol": 146, "log10_of_the_prefactor_of_exp(−ΔH/RT)_per_s": 12.3}}, "400 °C": {"log10_of_the_rate_per_s": {"ωB97M-V": 1.1, "PBE0-D3(BJ)": 1.0, "r²SCAN-D4": 1.6, "ωB97M(2)": 1.1, "CCSD(T)": 1.2}, "spread_across_methods_in_powers_of_ten": 0.6, "in_ωB97M-V": {"set_by": "the saddle", "ΔH_kJ_per_mol": 146, "log10_of_the_prefactor_of_exp(−ΔH/RT)_per_s": 12.3}}}, "species": [{"species": "Ti(iPr)(NMe2)3", "name": "tris(dimethylamido)(isopropyl)titanium", "formula": "C9H25N3Ti", "spin": "singlet", "starts_relaxed": {"by the learned potential": 32, "by DFT, until clearly higher": 2}, "in_PBE0-D3(BJ)": {"bonds_to_the_centre": [{"ligand": "iPr", "count": 1, "distances_Å": {"Ti–C": 2.124}, "bond_order": 0.74, "relaxed_force_constant_N_per_m": 166, "ligand's_intrinsic_charge_e": -0.4}, {"ligand": "NMe2", "count": 3, "distances_Å": {"Ti–N": 1.893}, "bond_order": 0.99, "relaxed_force_constant_N_per_m": 307, "ligand's_intrinsic_charge_e": -0.31}], "angles_degrees": {"C–Ti–N": [105, 107, 109], "N–Ti–N": [111, 112]}, "centre's_charge_e": {"intrinsic": 1.31, "Bader": 2.05}, "dipole_moment_D": 1.36, "highest_filled_level_eV": -5.88, "orbital_gap_eV": 5.43, "zero_point_energy_kJ_per_mol": 885.5, "entropy_at_298_K_J_per_mol_K": 610, "strongest_harmonic_infrared_bands_[cm⁻¹,km/mol]": [[611, 168], [991, 392], [1296, 162], [2972, 674], [3009, 258]], "atoms_Å": "Ti 0.000 0.000 0.000; C -2.846 -1.008 0.453; C -1.505 -0.937 1.170; C -1.118 -2.296 1.732; H -3.646 -1.354 1.122; H -2.815 -1.716 -0.381; H -3.157 -0.040 0.049; H -1.602 -0.231 2.010; H -0.231 -2.246 2.368; H -0.910 -3.015 0.932; H -1.924 -2.728 2.341; C -0.802 -1.203 -2.462; N 0.305 -1.038 -1.554; C 1.487 -1.728 -1.993; H -0.556 -0.835 -3.468; H -1.681 -0.651 -2.117; H -1.097 -2.257 -2.559; H 2.313 -1.561 -1.300; H 1.809 -1.379 -2.984; H 1.320 -2.812 -2.070; C 2.205 -1.087 1.465; N 1.544 0.136 1.087; C 2.186 1.303 1.627; H 1.700 -1.957 1.036; H 2.219 -1.225 2.555; H 3.248 -1.106 1.116; H 2.203 1.287 2.726; H 1.670 2.209 1.308; H 3.230 1.377 1.289; C -1.001 2.307 -1.684; N -0.703 1.706 -0.414; C -1.104 2.523 0.703; H -0.672 1.664 -2.500; H -0.495 3.276 -1.797; H -2.079 2.489 -1.805; H -2.188 2.709 0.704; H -0.858 2.039 1.653; H -0.601 3.500 0.692"}}, {"species": "TiH(NMe2)3", "name": "tris(dimethylamido)hydridotitanium", "formula": "C6H19N3Ti", "spin": "singlet", "starts_relaxed": {"by the learned potential": 32, "by DFT, until clearly higher": 1}, "in_PBE0-D3(BJ)": {"bonds_to_the_centre": [{"ligand": "H", "count": 1, "distances_Å": {"Ti–H": 1.736}, "bond_order": 0.77, "relaxed_force_constant_N_per_m": 151, "ligand's_intrinsic_charge_e": -0.39}, {"ligand": "NMe2", "count": 3, "distances_Å": {"Ti–N": 1.88}, "bond_order": 1.03, "relaxed_force_constant_N_per_m": 323, "ligand's_intrinsic_charge_e": -0.28}], "angles_degrees": {"H–Ti–N": [107], "N–Ti–N": [112]}, "centre's_charge_e": {"intrinsic": 1.22, "Bader": 2.03}, "dipole_moment_D": 1.99, "highest_filled_level_eV": -6.28, "orbital_gap_eV": 5.75, "zero_point_energy_kJ_per_mol": 659.5, "entropy_at_298_K_J_per_mol_K": 513, "strongest_harmonic_infrared_bands_[cm⁻¹,km/mol]": [[640, 269], [985, 409], [1647, 376], [2977, 563], [3018, 201]], "atoms_Å": "Ti 0.000 0.000 0.000; H -0.969 1.381 0.409; C 2.142 0.970 1.492; N 1.290 -0.187 1.354; C 1.583 -1.230 2.295; H 3.198 0.719 1.324; H 1.864 1.745 0.768; H 2.057 1.420 2.490; H 0.915 -2.079 2.145; H 1.470 -0.883 3.332; H 2.615 -1.591 2.184; C 2.153 0.474 -2.105; N 0.792 0.356 -1.667; C -0.174 0.581 -2.716; H 2.838 0.292 -1.276; H 2.363 1.473 -2.511; H 2.384 -0.253 -2.896; H -1.195 0.501 -2.327; H -0.074 1.583 -3.151; H -0.069 -0.152 -3.529; C -1.833 -1.741 1.169; N -1.149 -1.486 -0.077; C -1.508 -2.400 -1.125; H -1.544 -1.004 1.927; H -2.922 -1.672 1.055; H -1.597 -2.738 1.566; H -0.964 -2.164 -2.040; H -1.269 -3.437 -0.850; H -2.584 -2.361 -1.345"}}, {"species": "propene", "name": "propene", "formula": "C3H6", "smiles": "C=CC", "spin": "singlet"}], "run_times": ["search over shapes, conformers and spins, with the learned potential OrbMol-v2, 3 runs (9 to 38 atoms): 18 to 758 s each on 4 vCPUs (AMD EPYC).", "PBE0-D3(BJ) relaxations and vibrations, in the DFT code, 2 runs (29 to 38 atoms): 170 to 448 s each on 16 vCPUs (AMD EPYC).", "single points in four functionals, with PBE0's charges and bond orders, in the DFT code, 3 runs (29 to 38 atoms): 100 to 300 s each on 16 vCPUs (AMD EPYC).", "PBE0-D3(BJ) relaxations and vibrations, in the DFT code (9 atoms): 12 s on 4 vCPUs (AMD EPYC).", "single points in four functionals, with PBE0's charges and bond orders, in the DFT code (9 atoms): 27 s on 4 vCPUs (AMD EPYC).", "CCSD(T) in a triple-zeta basis, and MP2 in a quadruple-zeta one, in the DFT code, 3 runs (29 to 38 atoms): 39 to 96 s each on one H200.", "CCSD(T) in a triple-zeta basis, and MP2 in a quadruple-zeta one, in the DFT code (9 atoms): 7 s on 8 vCPUs (AMD EPYC).", "search for the saddle point, with the learned potential OrbMol-v2 (38 atoms): 2,925 s on 4 vCPUs (AMD EPYC).", "PBE0-D3(BJ) saddle search and vibrations, in the DFT code (38 atoms): 1,264 s on 16 vCPUs (AMD EPYC)."]}